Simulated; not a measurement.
{"formula": "PdPt6Ge", "space_group": "Fmmm", "property": "relaxed structure and formation energy", "method": {"name": "r²SCAN", "program": "our DFT code", "known_error": "On alloys and other crystals with few anions or none in our tests, it missed measured formation enthalpies by 0.05 eV per atom and volumes by 1.5% on average. Its competing phases and elements may have used any of our builds. Put on one zero, their energies agreed within 0.13 meV per atom in nine of ten, but about one magnetic run in fifty ended in another state."}, "notes": ["A learned potential took the relaxation's first steps, and DFT finished it. No distortion of lower symmetry was looked for, except any that an order of spins or orbitals brings, so the crystal may be unstable against one.", "The values with spin–orbit coupling rest on a further run, with no atom moved. All the others leave it out. In our tests on six compounds, our DFT code and VASP differed by 0.01 eV per atom on average in the coupling's effect on the formation energy.", "The hull is built from a list of measured and predicted phases of these elements, in the same method. Most of those were relaxed by a learned potential and then loosely by DFT, which in a few left the potential's cell as it was.", "In our tests the cohesive energies of 22 transition metals missed by 0.4 eV per atom on average, and a compound carries its elements' errors in proportion.", "The states at the Fermi level are averaged over about 0.1 eV.", "A label such as Pt1 counts that element's sites, in the structure's order.", "The formation energy is relative to fcc Pd (ferromagnetic in r²SCAN, unlike the real metal; the moments lower that metal by about 10 meV per Pd atom), fcc Pt and diamond Ge.", "Our list of phases has no other structure of this formula, so none was compared."], "caution": "Some of these results are doubtful; see the notes after them.", "structure": {"cell": {"a": 5.488, "b": 7.474, "c": 11.875}, "sites": [["Pd", "4a", 0, 0, 0], ["Pt", "8i", 0, 0, 0.2462], ["Pt", "16j", 0.25, 0.25, 0.1219], ["Ge", "4b", 0, 0, 0.5]], "relaxed_in": "r²SCAN", "before_relaxation": {"source": "a calculated one from the Alexandria database", "space_group": "Fmmm", "cell": {"a": 5.552, "b": 7.707, "c": 11.674}, "sites": [["Pd", "4a", 0, 0, 0], ["Pt", "8i", 0, 0, 0.2466], ["Pt", "16j", 0.25, 0.25, 0.123], ["Ge", "4b", 0, 0, 0.5]]}}, "values": {"formation_energy_eV_per_atom": -0.113, "energy_above_hull_meV_per_atom": 73, "cohesive_energy_eV_per_atom": 5.37, "band_gap_eV": 0.0, "states_at_fermi_level_per_eV_per_atom": 1.17, "unenhanced_sommerfeld_coefficient_mJ_per_K2_per_mol_of_atoms": 2.76, "density_g_per_cm3": 18.41, "volume_Å3_per_atom": 15.22, "magnetic_order": "none", "formation_energy_with_spin_orbit_eV_per_atom": -0.101, "band_gap_with_spin_orbit_eV": 0.0, "states_at_fermi_level_with_spin_orbit_per_eV_per_atom": 1.09, "dimensions_of_bonding": 3, "is_polar": false, "nearest_neighbours_Å": {"Pd–Pt": 2.73, "Pt–Ge": 2.73, "Pt–Pt": 2.74}, "neighbours": {"Pd": "10 Pt (8 at 2.73 and 2 at 2.92 Å) and 2 Ge at 2.74 Å [cuboctahedron]", "Pt1": "10 Pt (6 at 2.75 and 4 at 2.80 Å), 1 Pd at 2.92 Å and 1 Ge at 3.01 Å [cuboctahedron]", "Pt2": "2 Pd at 2.73 Å, 2 Ge at 2.73 Å and 8 Pt at 2.74 to 3.04 Å [cuboctahedron]", "Ge": "10 Pt (8 at 2.73 and 2 at 3.01 Å) and 2 Pd at 2.74 Å [cuboctahedron]"}, "lowest_mixture_of_other_formulas": [{"formula": "Pt", "share_of_atoms": 0.625}, {"formula": "PdPtGe", "space_group": "P-62m", "share_of_atoms": 0.375, "formation_energy_eV_per_atom": -0.497, "structure_is_from": "Alexandria"}], "energy_above_that_mixture_meV_per_atom": 73}, "notes_on_the_results": {"notes": ["In a separate calculation of its elastic constants at 0 K, a strain lowered the structure's energy, so it came out mechanically unstable. These values are for it undistorted.", "No lower state came from starting with parallel or opposed spins. The first, coarse run had moments, which died in the relaxation."]}, "run_times": {"relaxation_and_ground_state": ["The learned potential PET-MAD, first guess at the structure, which DFT may not use (8 atoms): 9 s on 4 vCPUs (AMD EPYC).", "Our DFT code, r²SCAN single point, 16 runs (8 atoms): from 9 s (252 k-points, light settings) to 31 s (252 k-points, spin-polarised, light settings) on 4 vCPUs (AMD EPYC), summing to 5.4 min.", "Our DFT code, r²SCAN relaxation, 2 runs (8 atoms, 320 k-points, spin-polarised): 21 s (7 steps) and 23 s (8 steps) on 16 vCPUs (AMD EPYC).", "Our DFT code, r²SCAN single point with band energies (8 atoms, 384 k-points, bands at 304 k-points): 13 s on 16 vCPUs (AMD EPYC).", "Our DFT code, r²SCAN single point with density of states (8 atoms, 189 k-points, 1,512-point k-mesh for the density of states): 9 s on 16 vCPUs (AMD EPYC).", "Our DFT code, r²SCAN+SOC single point with density of states (8 atoms, 189 k-points, 1,512-point k-mesh for the density of states): 25 s on 16 vCPUs (AMD EPYC).", "Together these used 46 vCPU-minutes."]}}